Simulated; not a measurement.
{"material": "amorphous Al₂O₃", "defect": "interstitial F", "method": "These results are calculated by density functional theory, in the hybrid HSE06 unless a key names another functional. The film is modelled by 6 periodic cells, with no surface, which were chosen from 8 for a low energy and a wide gap. First the learned potential PET-MAD-S 1.6 quenched them from the melt at about 60 K/ps, with springs to keep hot anions from pairing. r²SCAN then aged each by keeping whichever of over 100 local disturbances lowered it, and r²SCAN+rVV10 relaxed it to zero stress. Plain r²SCAN then relaxed its atoms once more. Each site is a random hollow of a cell. The film only relaxes about the defect, and isn't melted or annealed with it, so an impurity that was there during growth may be bonded otherwise. The search can move the defect by a bond or more, and to another place at each charge. Our plane-wave PAW DFT code relaxed each charge at fixed volume and spin, first in r²SCAN (500 eV) from distorted starts and from the neighbouring charges' structures, and then in HSE06 (450 eV) from the best of those, at the k-point (¼, ¼, ¼), with Γ too for the band edges. Spin–orbit coupling and zero-point motion are left out. Charged cells have Kumagai and Oba's correction, and vertical levels that of Gake et al., both in our own code, with the film's dielectric constants from perturbation theory in r²SCAN, at Γ in one to three of its cells.", "known_error": "In our tests, mostly on vacancies, H and main-group guests in oxides and nitrides, a site's thermodynamic level in HSE06 moved by 0.05 eV in VASP at the same structures (root mean square), by 0.2 in a cell four times as large, and by 0.2 with 60% more starts, which moved a mean of six sites by 0.1. Most hardly moved, and a few by 1 eV or more. Those starts moved HSE06's vertical levels by 0.4 eV, and formation energies in both HSE06 and r²SCAN by 0.2, apart from two sites in Si₃N₄. Where we compared them, HSE06's gaps of such cells lay from about 1.5 eV under measured ones (SiO₂ and AlN) to about 1 over (Nb₂O₅), so whether a level near an edge is in a real film's gap isn't settled.", "check_against_measurements": "In HSE06, eleven vertical levels in amorphous oxides were 0.9 eV from measured absorption, photoemission and detrapping energies (root mean square), which misses our bar of 0.6, though an absorption also has the attraction that these leave out. The error in a change was 1.2 eV, against 2.1 for predicting none. HSE06's thermodynamic levels in two silicate glasses failed against redox potentials in melts: under 80% of pairs were in order, and changes were worse than predicting none. A melt compensates each charge and these cells don't, and the errors follow the defect's charge, by about 1 eV for each unit.", "definitions": "A level is the Fermi level at which two relaxed charges are equal in energy, whatever barrier lies between them. A vertical level keeps the atoms of its first charge, and has no attraction between electron and hole. Each method's edges are its own highest filled and lowest empty levels of the same cell with nothing added. They can be tail states, and they and the film's own traps can lie on the miscoordinated atoms that a fast quench leaves. U is the level at which a charge gains an electron less that at which it loses one. It is given only at sites where every carrier is on or beside the defect, so its mean needn't be the difference of the mean levels. A carrier counts as spread if under about half of it lies in a sphere of 15 atoms' volume. So small a cell can't hold a shallow, hydrogen-like state. A state with no unpaired electron is spin-restricted. Each method has its own state of each charge, which is the lowest that it found, except that one with a spread carrier has to be 0.7 eV lower to count, and one with a carrier trapped elsewhere 0.5 eV. Charges that weren't tried can be lower, as the film itself can trap further carriers. A bond is any contact within 0.45 Å of the covalent radii's sum that no third atom bridges at over 80°. Formation energies have the Fermi level at the method's own valence edge, and exchange atoms with F₂ molecules. They leave out what the glass itself gained, where undoing the defect shows a gain. An atom's spin or share is that in its Voronoi cell.", "charges_tried": ["0", "−1"], "site": "5 of 6", "place_angstrom": [1.05, 5.32, 10.28], "the_host_cells_atoms_by_number_of_bonds_in_r2scan": {"Al": {"4": 24, "5": 18, "6": 2}, "O": {"2": 4, "3": 58, "4": 4}}, "structure_before_relaxing_made_from_the_r2scan_host": {"lattice_angstrom": [[10.76, 0.053, -0.124], [0.053, 10.451, 0.085], [-0.123, 0.085, 10.452]], "positions_angstrom": {"Al1": [5.57, 2.21, 2.63], "Al2": [6.56, 7.58, 10.44], "Al3": [8.26, 2.24, 7.97], "Al4": [1.29, 0.27, 4.81], "Al5": [3.82, 8.8, 1.04], "Al6": [1.55, 2.89, 6.32], "Al7": [9.18, 9.46, 0.87], "Al8": [4.74, 8.93, 8.48], "Al9": [1.46, 7.59, 5.53], "Al10": [5.71, 5.03, 8.74], "Al11": [4.79, 2.95, 6.31], "Al12": [0.52, 2.79, 3.82], "Al13": [7.01, 4.79, 1.19], "Al14": [9.42, 7.19, 7.05], "Al15": [5.37, 8.27, 4.06], "Al16": [2.75, 3.85, 2.06], "Al17": [10.48, 10.25, 8.64], "Al18": [10.44, 5.08, 5.86], "Al19": [2.83, 6.94, 2.74], "Al20": [4.54, 10.47, 5.92], "Al21": [7.46, 10.22, 8.78], "Al22": [10.41, 4.63, 1.31], "Al23": [8.62, 9.51, 6.16], "Al24": [3.4, 6.16, 10.21], "Al25": [3.14, 4.82, 4.74], "Al26": [3.12, 3.59, 9.37], "Al27": [5.78, 2.25, 10.0], "Al28": [2.93, 1.21, 8.31], "Al29": [8.92, 5.18, 9.27], "Al30": [6.13, 7.31, 6.44], "Al31": [8.54, 0.95, 3.16], "Al32": [6.01, 5.14, 3.85], "Al33": [3.06, 6.56, 7.48], "Al34": [6.32, 10.14, 1.97], "Al35": [1.05, 0.19, 1.58], "Al36": [1.97, 8.87, 8.66], "Al37": [7.49, 4.44, 6.65], "Al38": [0.41, 7.01, 9.93], "Al39": [7.26, 1.35, 5.45], "Al40": [3.32, 0.72, 3.01], "Al41": [8.61, 3.69, 3.66], "Al42": [7.81, 7.52, 2.64], "Al43": [0.09, 2.44, 9.64], "Al44": [0.0, 8.19, 3.4], "O45": [5.49, 1.46, 5.67], "O46": [1.37, 1.04, 3.14], "O47": [6.76, 8.82, 3.2], "O48": [6.01, 1.39, 1.1], "O49": [0.59, 1.65, 5.54], "O50": [2.71, 6.13, 5.79], "O51": [1.42, 7.17, 3.69], "O52": [3.29, 5.27, 3.04], "O53": [8.05, 2.66, 6.27], "O54": [7.42, 4.56, 4.71], "O55": [8.45, 0.11, 4.7], "O56": [7.04, 1.45, 9.08], "O57": [8.14, 3.91, 8.41], "O58": [0.55, 8.76, 9.71], "O59": [2.18, 8.19, 7.05], "O60": [5.66, 6.67, 4.78], "O61": [8.12, 8.06, 0.96], "O62": [2.06, 6.72, 9.09], "O63": [5.58, 8.93, 0.88], "O64": [3.78, 5.03, 8.49], "O65": [10.69, 9.37, 1.88], "O66": [9.83, 6.63, 8.74], "O67": [9.94, 9.14, 7.24], "O68": [5.09, 0.41, 3.1], "O69": [5.96, 3.98, 10.24], "O70": [1.73, 2.61, 9.02], "O71": [7.2, 2.04, 3.66], "O72": [0.63, 9.15, 4.82], "O73": [3.06, 0.19, 4.79], "O74": [4.6, 7.49, 7.51], "O75": [3.69, 2.42, 2.53], "O76": [8.96, 9.92, 9.63], "O77": [0.31, 1.04, 0.32], "O78": [3.44, 9.02, 9.66], "O79": [9.87, 1.58, 8.32], "O80": [6.56, 5.89, 7.41], "O81": [1.49, 0.12, 8.21], "O82": [6.68, 6.2, 2.35], "O83": [2.82, 10.17, 1.64], "O84": [3.09, 4.43, 0.42], "O85": [3.17, 2.38, 6.88], "O86": [5.46, 9.03, 5.64], "O87": [3.96, 8.22, 3.06], "O88": [7.87, 7.94, 6.38], "O89": [8.11, 0.08, 1.75], "O90": [8.69, 4.37, 1.95], "O91": [10.12, 4.03, 10.1], "O92": [0.2, 6.18, 1.0], "O93": [7.58, 5.92, 10.23], "O94": [5.14, 6.53, 10.01], "O95": [4.21, 10.43, 7.67], "O96": [2.98, 7.2, 1.03], "O97": [8.94, 5.47, 6.64], "O98": [10.19, 4.22, 4.36], "O99": [4.72, 4.14, 5.0], "O100": [0.75, 4.2, 7.04], "O101": [7.59, 0.22, 7.0], "O102": [0.03, 6.78, 6.06], "O103": [9.26, 7.51, 3.5], "O104": [5.93, 3.94, 2.46], "O105": [5.82, 3.59, 7.51], "O106": [4.11, 2.1, 9.4], "O107": [0.99, 3.67, 2.22], "O108": [6.44, 8.82, 8.99], "O109": [2.01, 3.51, 4.68], "O110": [9.7, 2.19, 3.15], "F111": [1.05, 5.32, 10.28]}}, "gap_in_hse06_ev": 5.31, "gap_in_r2scan_ev": 4.22, "levels": [{"charges": "0/−1", "above_valence_edge_in_hse06_ev": 0.66, "below_conduction_edge_in_hse06_ev": 4.66, "above_valence_edge_in_r2scan_ev": -0.07, "notes_on_hse06": ["Here the spin changes on the atoms beside the F, and hardly on the F itself."]}], "vertical_levels": [{"from_charge": "0", "to_charge": "−1", "above_valence_edge_in_hse06_ev": 3.81, "below_conduction_edge_in_hse06_ev": 1.51}], "states_in_hse06": [{"charge": "0", "unpaired_electrons": 1, "carriers": "on or beside the defect", "lowest_of_the_charges_tried_at_fermi_levels": "below 0.66 eV", "formation_energy_in_hse06_ev": -0.33, "formation_energy_in_r2scan_ev": -0.67, "bonds_of_the_added_F": "Al at 1.70, Al at 2.12 Å", "atoms_with_most_spin": [{"atom": "O92", "spin": 0.72, "from_the_added_atom_angstrom": 2.2, "bonds": "Al at 1.85, Al at 1.92 Å"}, {"atom": "O103", "spin": 0.25, "from_the_added_atom_angstrom": 4.4, "bonds": "Al at 1.71, Al at 1.73 Å"}], "other_minima": [{"uncorrected_energy_over_this_in_hse06_ev": -0.17, "unpaired_electrons": 1, "carriers": "some trapped elsewhere in the film"}, {"uncorrected_energy_over_this_in_hse06_ev": -0.09, "unpaired_electrons": 1, "carriers": "some trapped elsewhere in the film"}], "unpaired_electrons_tried_in_either_method": [1], "starts": {"HSE06": 3, "r²SCAN": 22}, "largest_force_ev_per_angstrom": 0.041, "relaxed_positions_of_atoms_that_moved_over_0.15_angstrom": {"Al22": [10.3, 4.68, 1.51], "Al36": [2.05, 8.98, 8.55], "Al38": [0.54, 7.01, 9.6], "Al44": [-0.04, 7.91, 3.26], "O58": [0.62, 8.74, 9.58], "O62": [2.18, 6.72, 8.98], "O90": [8.59, 4.24, 2.0], "O91": [10.06, 4.06, 10.25], "O92": [-0.55, 6.38, 2.23], "O103": [9.13, 7.64, 3.73], "F111": [0.66, 6.02, 10.97]}}, {"charge": "−1", "unpaired_electrons": 0, "lowest_of_the_charges_tried_at_fermi_levels": "above 0.66 eV", "formation_energy_in_hse06_ev": 0.32, "formation_energy_in_r2scan_ev": -0.74, "correction_included_in_hse06_ev": 0.07, "bonds_of_the_added_F": "Al at 1.75, Al at 1.95 Å", "unpaired_electrons_tried_in_either_method": [0], "starts": {"HSE06": 1, "r²SCAN": 16}, "largest_force_ev_per_angstrom": 0.01, "relaxed_positions_of_atoms_that_moved_over_0.15_angstrom": {"Al2": [6.41, 7.74, 10.47], "Al3": [8.34, 2.43, 8.11], "Al4": [0.86, -0.24, 6.13], "Al6": [1.64, 2.66, 6.32], "Al8": [4.69, 8.73, 8.66], "Al10": [6.4, 4.89, 8.77], "Al12": [0.55, 2.56, 3.81], "Al13": [6.86, 4.76, 1.25], "Al14": [9.24, 6.73, 6.93], "Al17": [10.55, 10.46, 8.87], "Al18": [10.56, 4.8, 5.86], "Al22": [10.29, 4.51, 1.41], "Al23": [8.97, 9.53, 6.04], "Al24": [3.19, 6.25, 10.09], "Al26": [3.32, 3.59, 9.49], "Al28": [3.13, 1.08, 8.42], "Al29": [8.97, 5.3, 9.67], "Al30": [6.29, 7.44, 6.38], "Al33": [3.48, 6.36, 7.42], "Al37": [7.42, 4.39, 6.43], "Al38": [0.15, 7.01, 9.92], "Al39": [7.28, 1.24, 5.56], "Al40": [3.17, 0.71, 3.18], "Al43": [0.23, 2.47, 9.72], "Al44": [-0.16, 8.29, 3.49], "O46": [1.37, 1.2, 2.96], "O49": [0.65, 1.44, 5.57], "O51": [1.4, 7.43, 3.74], "O52": [3.16, 5.33, 3.11], "O57": [8.08, 4.09, 8.68], "O58": [0.55, 8.68, 9.57], "O59": [1.91, 8.73, 6.67], "O62": [2.56, 7.22, 8.62], "O63": [5.53, 9.08, 0.88], "O66": [9.66, 6.6, 8.63], "O67": [10.25, 9.85, 7.19], "O70": [1.91, 2.59, 9.32], "O72": [-0.04, 9.11, 5.03], "O74": [4.77, 7.52, 7.34], "O77": [0.4, 0.78, 0.11], "O78": [3.34, 9.4, 9.7], "O79": [9.91, 1.77, 8.42], "O80": [6.8, 5.96, 7.32], "O81": [1.55, 0.24, 8.09], "O83": [2.79, 10.08, 1.78], "O84": [3.35, 4.48, 0.52], "O86": [5.61, 9.07, 5.57], "O87": [4.05, 8.11, 2.96], "O88": [8.14, 7.96, 6.32], "O90": [8.54, 4.3, 1.94], "O91": [10.07, 3.86, 10.25], "O92": [-0.63, 6.06, 0.75], "O93": [7.25, 5.97, 10.15], "O94": [4.8, 7.11, 10.01], "O95": [4.29, 10.29, 7.68], "O96": [2.7, 7.27, 0.99], "O97": [9.01, 5.08, 6.53], "O98": [10.18, 4.03, 4.33], "O100": [0.81, 3.93, 7.09], "O101": [7.66, 0.06, 6.92], "O102": [0.03, 6.55, 6.14], "O103": [9.26, 7.32, 3.34], "O105": [5.93, 3.7, 7.43], "O106": [4.29, 2.07, 9.39], "O110": [9.69, 2.15, 3.0], "F111": [1.32, 5.72, 9.88]}}]}